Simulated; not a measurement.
{"formula": "TaRu3", "space_group": "Pm-3m", "property": "optical response and colour of a metal", "method": {"name": "r²SCAN", "program": "dft", "known_error": "In our tests on 21 metals, its reflectance near 633 nm missed the measured one by 4 percentage points in the median, but by 19 to 28 in copper, TiN and AuAl₂, and in an earlier test by 38 in VN."}, "notes": ["The spectrum is that of independent particles, without local fields or spin–orbit coupling. The free electrons' damping isn't calculated, but taken as 0.1 eV. The transitions between bands are smeared by 0.1 eV, and their lifetimes, which would smooth peaks and dips, are left out.", "A reflectance is a flat surface's at normal incidence, and the colour is that of its mirror reflection in daylight. They and ε are means over polarisations. The film is free-standing and has that mean ε, and the sunlight is AM1.5G. The sphere is far smaller than the wavelength, and a value for a range is a mean over photon energy. The dip is the lowest clear local minimum from 390 to 750 nm, and its place is only rough.", "The lowest plasmon is taken as the first energy at which ε₁ rises through zero with an ε₂ under 2, or under 5 if that zero is sharp. The strongest peak of energy loss can lie far higher. Over 8 eV ε₁ often grazes zero, so the plasmon can be many eV wide, and another zero could have counted. Its energy hasn't been tested against measurement."], "values": {"unscreened_plasma_energy_of_free_electrons_eV": 7.96, "lowest_plasmon_eV": 10.48, "interband_onset_eV": null, "reflectance_percent": {"450 nm": 66, "550 nm": 50, "633 nm": 61, "650 nm": 62}, "permittivity_at_633_nm": {"ε1": -6.2, "ε2": 22}, "dip_in_reflectance": {"wavelength_nm": 530, "reflectance_percent": 49}, "interband_ε2": {"0.5 eV": 105, "0.75 eV": 52, "1 eV": 51, "1.25 eV": 33, "1.5 eV": 22, "2 eV": 21, "3 eV": 30, "5 eV": 15}, "plasmonic_quality_−ε1/ε2_at_633_nm": 0.28, "colour_CIELAB": {"L*": 78, "a*": 11, "b*": -10, "C*": 15}, "sunlight_absorbed_by_an_opaque_piece_percent": 30, "daylight_through_a_10_nm_film_percent": 21, "absorption_of_a_small_sphere_in_water_um2_per_um3": {"400 to 700 nm": 8.9, "700 to 1350 nm": 3.3}, "mean_interband_ε2_from_800_to_2500_nm": 48}, "structure": {"cell": {"a": 3.872}, "sites": [["Ta", "1a", 0, 0, 0], ["Ru", "3c", 0, 0.5, 0.5]], "relaxed_in": "r²SCAN", "starting_structure": "a calculated one from the Materials Project"}, "ground_state": {"method": "r²SCAN", "program": "dft", "energy_above_hull_meV_per_atom": 65, "magnetic_order": "none"}, "notes_on_the_results": {"notes": ["The mean ε₁ first rises through zero at 2.18 eV, but with an ε₂ of 19 that is too damped to count as a plasmon. The lowest zero that is sharp, or has little loss, is the plasmon at 10.48 eV.", "Up to 8 eV, the mean ε₂ of the transitions between bands has a local peak of 44 at 2.7 eV. It is already over 1 at 0.3 eV, the lowest energy that is looked at, so no onset is given. A clear window, in which it stays under 1 just above the plasmon, is looked for only where the plasmon lies under 5 eV.", "Between 0.5 and 5 eV, a small sphere of it in water absorbs with its most prominent peak at 2.18 eV, where its cross-section for each volume is 12 μm² per μm³ and ε is 0.20 + 19i. By 5 eV that cross-section has risen further, to 31. The sphere's plasmon needs ε₁ near −3.5 and a small ε₂."]}, "run_times": {"this_property": ["r²SCAN single point with independent-particle optics (4 atoms, 11×11×11 k-mesh, 39 empty bands): 2.0 min on 4 vCPUs (AMD EPYC)."]}}